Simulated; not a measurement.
{"material": "amorphous Al₀.₆Sr₀.₄O₁.₃ on InAs", "family": "amorphous insulators on silicon, germanium and other cubic channels", "design": {"channel": "InAs", "host": "Al", "guest": "Sr", "share": 0.4, "nitrogen": 0}, "what": "one cell of amorphous Al₀.₆Sr₀.₄O₁.₃", "formula": "Al30Sr20O65", "method": "Quenched from the melt with the learned potential PET-MAD, which also gave the vibrations, and relaxed with its cell in r²SCAN (our DFT code). The gap with vibrations is from one snapshot, so its difference from the gap at rest is noisy. A gap is at Γ. It passes over one filled level for every 20 anions, and up to as many empty ones that are spread over fewer than ten atoms. Our DFT code is version 0.2.0, and VASP is version 6.6.1, in our patched build r10. PET-MAD gives forces in two ways, as the gradient of its energy and by a quicker direct prediction, which needn't agree with it. This cell was quenched with the gradient, and the glasses in the method's own check against measurements with the direct forces. The optical permittivity is from r²SCAN in VASP.", "check_against_measurements": {"summary": "This method failed its check, against internal photoemission from one group on 12 channels and photoemission from seven groups on silicon. Between channels, a change in the insulator's conduction edge over the channel's valence edge was 0.68 eV off (root mean square), where 0.5 was allowed and predicting no change gives 0.70. A change of insulator was 0.69 eV off for electrons, against 0.64, and 0.87 for holes, against 0.92. Without silica, both were about twice as far off as predicting no change. Against internal photoemission, the conduction edges of insulators other than silica lay 0.5 eV too low on silicon, on average, and 0.5 eV too high on germanium. Barriers for holes were 0.7 eV too high on average, and Al₂O₃'s and HfO₂'s on silicon 0.9 to 2.3 eV too high. Nine of the alloy channels weren't compared, SiGe among them. The channel's gap, which the barrier for electrons subtracts, is unchecked, as are the density, the permittivity and the bonds.", "properties": {}}, "caveats": ["By our own rule, a cell is partly crystallised if its cations' strongest Bragg peak is over half a perfect crystal's. Glassy ones have 0.15 to 0.4 of it, and some lie between.", "The hybrid's gaps of these glasses can miss those of real films by about 2 eV either way. Silica's is 9.9 eV against a measured 8.9 (Afanas'ev and Stesmans, 2000)."], "quench_ps": 13.8, "partly_crystallised": false, "density_g_cm3": 3.401, "optical_permittivity_zz": 2.692, "gap_ev": {"r2scan": 3.787, "hse06": 4.793, "dielectric_dependent_pbe0": 6.652, "dielectric_dependent_pbe0_with_vibrations": 6.331}, "cations": {"Al": {"anions_around": 4.0, "median_bond_angstrom": 1.762}, "Sr": {"anions_around": 6.1, "median_bond_angstrom": 2.568}}, "largest_force_left_ev_angstrom": 0.039, "structure_from_learned_potential": {"lattice_angstrom": [[11.953, 0.0, 0.0], [0.0, 11.953, 0.0], [0.0, 0.0, 11.953]], "sites_fractional": [["Al", 0.7848, 0.3669, 0.8192], ["O", 0.0724, 0.0943, 0.0732], ["O", 0.8437, 0.24, 0.7792], ["O", 0.6886, 0.0773, 0.7101], ["O", 0.2565, 0.1518, 0.7928], ["O", 0.8914, 0.1231, 0.5816], ["Al", 0.1004, 0.5762, 0.1426], ["Al", 0.4045, 0.2844, 0.022], ["O", 0.0573, 0.5724, 0.4765], ["Sr", 0.8584, 0.5319, 0.1757], ["O", 0.397, 0.3537, 0.7556], ["O", 0.6471, 0.5758, 0.9384], ["Sr", 0.5823, 0.2289, 0.8233], ["Sr", 0.2617, 0.0627, 0.9931], ["Sr", 0.0642, 0.2976, 0.1029], ["O", 0.8574, 0.214, 0.0974], ["O", 0.4518, 0.166, 0.9533], ["Sr", 0.2107, 0.4559, 0.583], ["Sr", 0.828, 0.2028, 0.2983], ["O", 0.467, 0.7697, 0.1571], ["Al", 0.4414, 0.8507, 0.0396], ["Al", 0.9631, 0.7327, 0.0165], ["O", 0.845, 0.65, 0.0046], ["O", 0.5365, 0.2058, 0.6214], ["Al", 0.7812, 0.6121, 0.8754], ["Al", 0.2311, 0.6994, 0.9682], ["O", 0.9094, 0.4092, 0.3446], ["O", 0.2427, 0.044, 0.2097], ["O", 0.7454, 0.8186, 0.4871], ["O", 0.3492, 0.7809, 0.3594], ["O", 0.0561, 0.8264, 0.5372], ["O", 0.0084, 0.6954, 0.1609], ["Sr", 0.3127, 0.442, 0.2261], ["O", 0.7634, 0.4722, 0.5594], ["Al", 0.3298, 0.038, 0.7364], ["Al", 0.2693, 0.2976, 0.8184], ["O", 0.4893, 0.4037, 0.9999], ["O", 0.5969, 0.6175, 0.6932], ["O", 0.8127, 0.606, 0.3812], ["Al", 0.6273, 0.4511, 0.0137], ["Al", 0.3069, 0.1692, 0.254], ["O", 0.3795, 0.06, 0.5983], ["Sr", 0.0722, 0.5244, 0.8445], ["O", 0.1974, 0.2631, 0.2793], ["O", 0.7113, 0.0592, 0.4078], ["O", 0.8475, 0.83, 0.2925], ["Al", 0.6474, 0.9316, 0.4573], ["Al", 0.8353, 0.1006, 0.7177], ["O", 0.253, 0.6906, 0.5522], ["O", 0.3023, 0.8279, 0.996], ["Al", 0.7927, 0.4668, 0.4167], ["Al", 0.328, 0.1565, 0.4985], ["Al", 0.3464, 0.6637, 0.4443], ["Sr", 0.8594, 0.6511, 0.6085], ["O", 0.5216, 0.4363, 0.5552], ["Al", 0.1042, 0.6878, 0.556], ["O", 0.5694, 0.9366, 0.5803], ["O", 0.385, 0.247, 0.1605], ["Al", 0.1159, 0.2167, 0.3941], ["Al", 0.6385, 0.4926, 0.6369], ["Al", 0.5096, 0.7594, 0.305], ["O", 0.2744, 0.6059, 0.8694], ["Al", 0.0941, 0.0508, 0.2115], ["O", 0.182, 0.1228, 0.4889], ["O", 0.0843, 0.7324, 0.938], ["O", 0.7113, 0.3377, 0.9553], ["O", 0.6667, 0.098, 0.9852], ["O", 0.9359, 0.0198, 0.7874], ["O", 0.2328, 0.9325, 0.7266], ["O", 0.1107, 0.4902, 0.2597], ["O", 0.3278, 0.5183, 0.4194], ["O", 0.9097, 0.8619, 0.064], ["O", 0.648, 0.709, 0.2664], ["O", 0.7026, 0.3584, 0.3709], ["O", 0.0298, 0.4902, 0.0491], ["Sr", 0.2554, 0.9028, 0.5226], ["Al", 0.4763, 0.4964, 0.4251], ["O", 0.6423, 0.2378, 0.1825], ["Sr", 0.7213, 0.2379, 0.5505], ["Sr", 0.5416, 0.0659, 0.2511], ["Sr", 0.054, 0.8476, 0.7585], ["O", 0.5563, 0.8925, 0.3495], ["O", 0.0198, 0.1324, 0.3149], ["Sr", 0.9206, 0.9573, 0.452], ["Sr", 0.2483, 0.8243, 0.2025], ["O", 0.447, 0.9931, 0.0757], ["O", 0.0847, 0.3395, 0.4666], ["O", 0.1525, 0.3574, 0.7539], ["O", 0.4964, 0.4216, 0.3036], ["O", 0.6749, 0.4617, 0.1501], ["O", 0.3317, 0.2956, 0.5396], ["O", 0.5558, 0.8701, 0.9445], ["O", 0.475, 0.027, 0.7911], ["Al", 0.5414, 0.0576, 0.6532], ["Al", 0.9554, 0.831, 0.2025], ["O", 0.8003, 0.728, 0.7895], ["O", 0.6612, 0.3882, 0.738], ["Sr", 0.8965, 0.0463, 0.9812], ["O", 0.3897, 0.1335, 0.3686], ["Al", 0.0422, 0.4588, 0.3866], ["O", 0.0507, 0.6503, 0.6868], ["Al", 0.5305, 0.0316, 0.9543], ["Al", 0.7547, 0.7387, 0.3604], ["Sr", 0.4555, 0.5416, 0.834], ["Al", 0.7178, 0.2214, 0.0554], ["O", 0.228, 0.6344, 0.1063], ["O", 0.4964, 0.6445, 0.421], ["O", 0.063, 0.9128, 0.2506], ["O", 0.2672, 0.3073, 0.9679], ["Al", 0.6191, 0.3687, 0.2497], ["Sr", 0.6762, 0.7572, 0.0779], ["O", 0.8545, 0.4937, 0.8244], ["Sr", 0.0702, 0.1838, 0.6736], ["Al", 0.4479, 0.3214, 0.6199], ["Sr", 0.6275, 0.8144, 0.7339]]}, "structure_after_r2scan": {"lattice_angstrom": [[12.414, -0.184, 0.351], [-0.184, 11.397, 0.248], [0.351, 0.248, 12.447]], "sites_fractional": [["Al", 0.7645, 0.3601, 0.8133], ["O", 0.0649, 0.1097, 0.0782], ["O", 0.8198, 0.2248, 0.7931], ["O", 0.7131, 0.0315, 0.7252], ["O", 0.2579, 0.1384, 0.795], ["O", 0.9025, 0.1038, 0.601], ["Al", 0.0969, 0.5781, 0.1542], ["Al", 0.4145, 0.2898, 0.0118], ["O", 0.0494, 0.5657, 0.4907], ["Sr", 0.8617, 0.4735, 0.1309], ["O", 0.3938, 0.3572, 0.7446], ["O", 0.6549, 0.5977, 0.9142], ["Sr", 0.5918, 0.1649, 0.8086], ["Sr", 0.2768, 0.0542, 0.9893], ["Sr", 0.1377, 0.3038, 0.0916], ["O", 0.8408, 0.2548, 0.1041], ["O", 0.4716, 0.155, 0.9694], ["Sr", 0.2, 0.4435, 0.5808], ["Sr", 0.8385, 0.2179, 0.2939], ["O", 0.4748, 0.7476, 0.1802], ["Al", 0.4491, 0.8484, 0.0761], ["Al", 0.9685, 0.7308, 0.02], ["O", 0.862, 0.6419, 0.9806], ["O", 0.5287, 0.1917, 0.6194], ["Al", 0.7924, 0.6212, 0.8591], ["Al", 0.2381, 0.7099, 0.9814], ["O", 0.9175, 0.4157, 0.3444], ["O", 0.2327, 0.0581, 0.1968], ["O", 0.7407, 0.8345, 0.4829], ["O", 0.3105, 0.796, 0.3763], ["O", 0.0388, 0.8142, 0.5477], ["O", 0.9901, 0.6806, 0.1596], ["Sr", 0.3181, 0.4712, 0.2389], ["O", 0.7542, 0.4232, 0.5385], ["Al", 0.302, 0.0205, 0.7226], ["Al", 0.2746, 0.2905, 0.8105], ["O", 0.4876, 0.4212, 0.9794], ["O", 0.6309, 0.6071, 0.6685], ["O", 0.8187, 0.6172, 0.4201], ["Al", 0.6204, 0.4686, 0.992], ["Al", 0.3029, 0.1786, 0.2453], ["O", 0.3513, 0.05, 0.5779], ["Sr", 0.0985, 0.5262, 0.8552], ["O", 0.199, 0.2717, 0.2838], ["O", 0.7133, 0.0815, 0.4022], ["O", 0.8578, 0.8412, 0.3009], ["Al", 0.6504, 0.9431, 0.4447], ["Al", 0.8448, 0.0846, 0.736], ["O", 0.2413, 0.6798, 0.562], ["O", 0.3208, 0.836, 0.0172], ["Al", 0.7972, 0.4698, 0.4051], ["Al", 0.3113, 0.1603, 0.4843], ["Al", 0.3346, 0.6726, 0.4512], ["Sr", 0.869, 0.6031, 0.6171], ["O", 0.5211, 0.4351, 0.5487], ["Al", 0.0977, 0.6772, 0.5696], ["O", 0.5696, 0.9526, 0.5608], ["O", 0.3665, 0.2737, 0.1464], ["Al", 0.1094, 0.2151, 0.3898], ["Al", 0.6425, 0.4687, 0.6223], ["Al", 0.5356, 0.7574, 0.3079], ["O", 0.2855, 0.6166, 0.8857], ["Al", 0.0888, 0.0536, 0.2069], ["O", 0.173, 0.1195, 0.4802], ["O", 0.0956, 0.7402, 0.9501], ["O", 0.7003, 0.3471, 0.9508], ["O", 0.6794, 0.098, 0.0267], ["O", 0.9484, 0.0271, 0.81], ["O", 0.1852, 0.9425, 0.7053], ["O", 0.1216, 0.5066, 0.2749], ["O", 0.3295, 0.5187, 0.4299], ["O", 0.9103, 0.8602, 0.0683], ["O", 0.6668, 0.7066, 0.2796], ["O", 0.7204, 0.3981, 0.3138], ["O", 0.0502, 0.4811, 0.0601], ["Sr", 0.2175, 0.9044, 0.5133], ["Al", 0.4728, 0.5051, 0.4293], ["O", 0.6158, 0.271, 0.1682], ["Sr", 0.7287, 0.1993, 0.5656], ["Sr", 0.5445, 0.0961, 0.2771], ["Sr", 0.0191, 0.8327, 0.7613], ["O", 0.5671, 0.9009, 0.3434], ["O", 0.0192, 0.1263, 0.3167], ["Sr", 0.9225, 0.9518, 0.4593], ["Sr", 0.2479, 0.8334, 0.215], ["O", 0.4515, 0.9928, 0.1315], ["O", 0.0795, 0.3354, 0.4644], ["O", 0.1584, 0.3498, 0.7616], ["O", 0.4997, 0.4435, 0.3064], ["O", 0.6579, 0.5051, 0.1201], ["O", 0.3329, 0.2908, 0.5445], ["O", 0.5617, 0.888, 0.9884], ["O", 0.437, 0.9989, 0.7544], ["Al", 0.4849, 0.0429, 0.6229], ["Al", 0.9527, 0.8261, 0.2007], ["O", 0.8247, 0.7378, 0.7675], ["O", 0.6508, 0.3634, 0.731], ["Sr", 0.8979, 0.0681, 0.993], ["O", 0.3755, 0.1447, 0.3579], ["Al", 0.0414, 0.4634, 0.3913], ["O", 0.052, 0.6285, 0.6987], ["Al", 0.5482, 0.0379, 0.0261], ["Al", 0.7649, 0.7434, 0.37], ["Sr", 0.4587, 0.5508, 0.8158], ["Al", 0.7096, 0.2421, 0.0626], ["O", 0.2221, 0.6442, 0.1154], ["O", 0.4828, 0.6637, 0.4222], ["O", 0.066, 0.9038, 0.2351], ["O", 0.2869, 0.2912, 0.9517], ["Al", 0.6143, 0.4084, 0.2307], ["Sr", 0.6811, 0.732, 0.0817], ["O", 0.8392, 0.4908, 0.8026], ["Sr", 0.0802, 0.1506, 0.6856], ["Al", 0.4454, 0.3146, 0.6183], ["Sr", 0.6655, 0.8213, 0.6884]]}, "run_times": ["r²SCAN and HSE06 on the channel's crystal in our DFT code (8 atoms): 52 s on 16 vCPUs (AMD EPYC).", "melt and quench of the insulator on the channel with PET-MAD, 10 runs (268 atoms): 600 to 1,744 s each on 16 vCPUs (AMD EPYC, Intel Xeon).", "r²SCAN relaxation of the stack in our DFT code, 10 runs (268 atoms): 335 to 1,149 s each on 16 vCPUs (AMD EPYC, Intel Xeon).", "melt, quench and vibrations of the glass with PET-MAD, on its energy's gradient, 6 runs (115 atoms): 4,241 to 4,320 s each on 4 vCPUs (AMD EPYC).", "r²SCAN relaxation of the glass in our DFT code, 6 runs (115 atoms): 135 to 462 s each on 16 vCPUs (AMD EPYC, Intel Xeon).", "levels of the glass in our DFT code, once with HSE06 and twice with dielectric-dependent PBE0, 6 runs (115 atoms): 207 to 743 s each on 16 vCPUs (AMD EPYC, Intel Xeon)."]}